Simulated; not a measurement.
{"formula": "MgZn7Se8", "space_group": "F-43m", "property": "a dopant's or impurity's charge states, levels and formation energy", "of": {"defect": "interstitial C"}, "series": ["Guests between the atoms in MgZn7Se8 (F-43m)", "C between the atoms in different crystals"], "results": {"r²SCAN": {"method": {"name": "r²SCAN supercell at one k-point, searched from several starting structures in PBEsol, corrected for its size, and set against HSE06's band edges, with the energies of the states that are stable or nearly so from a larger supercell of 128 atoms", "program": "VASP 6.6.1 for the supercells and the alignment of the band edges, and our DFT code for the host's permittivities, gap in HSE06 and competing phases, with our own scripts for the search, the relaxations and the size correction", "known_error": "As it's run here, against 10 measured levels of interstitials (all in Si or Ge), this method was 0.08 eV off on average, or 7% of the gap (18% at worst), where guessing mid-gap is 27% off. Any that it didn't find in the gap (2) count as at its edge. That passed our mark. The tests of the method as it's run here weren't blind: the calculation, and our rules for which values count, were refined after results on those cases had been seen, though nothing was fitted to them. Formation energies were checked only for 8 interstitial 3d metals in Si, and were 0.43 eV (16%) from measured ones on average, and mostly too low.", "formation_energies": "They are VASP's, all raised by 0.05 eV, which is our DFT code's difference from it on single points at a charge of 0, each with its own elements. That is because VASP's PAW files here are lighter."}, "values": {"host_band_gap_in_HSE06_eV": 2.5, "stable_charges": [2, 1, 0, -1], "transition_levels": [{"charges": "+2/+1", "above_valence_band_eV": 0.43, "below_conduction_band_eV": 2.06}, {"charges": "+1/0", "above_valence_band_eV": 1.01, "below_conduction_band_eV": 1.48}, {"charges": "0/-1", "above_valence_band_eV": 1.99, "below_conduction_band_eV": 0.51}], "formation_energy_with_fermi_level_at_valence_band_top_eV": {"+4": 4.16, "+3": 3.98, "+2": 3.95, "+1": 4.38, "0": 5.39, "-1": 7.38, "-2": 9.95}, "formation_energy_with_fermi_level_in_mid_gap_eV": 5.39, "growth_for_these_energies": {"favours_the_defect": "most", "chemical_potentials_from_elements_at_0_K_eV": {"C": 0.0}, "in_equilibrium_with": ["elemental C"]}, "unpaired_electrons": {"+2": 0, "+1": 1, "0": 2, "-1": 1}, "capture_of_a_carrier": {"charge_before": 1, "captures": "electron", "zero_phonon_line_eV": 1.48, "relaxation_energy_eV": 0.41, "mean_phonon_energy_meV": 44, "huang_rhys_factor": 9.3, "classical_barrier_to_nonradiative_capture_eV": 0.71, "emission_peak_if_radiative_eV": 1.07, "emission_width_at_300_K_eV": 0.38}}, "bader_charges": {"method": "Bader's partition of r²SCAN's density in our DFT code, on VASP's structures and spins, in units of e. They are usually much smaller than formal charges.", "by_the_cell's_charge": {"+2": {"guest": -0.62, "nearest_neighbours": [{"element": "Zn", "count": 1, "mean_charge": 0.85, "in_the_perfect_crystal": 0.84}, {"element": "Se", "count": 2, "mean_charge": -0.32, "in_the_perfect_crystal": -1.04}]}, "+1": {"guest": -0.74, "nearest_neighbours": [{"element": "Zn", "count": 2, "mean_charge": 0.89, "in_the_perfect_crystal": 0.84}, {"element": "Se", "count": 1, "mean_charge": 0.11, "in_the_perfect_crystal": -0.84}]}, "0": {"guest": -0.84, "nearest_neighbours": [{"element": "Zn", "count": 2, "mean_charge": 0.89, "in_the_perfect_crystal": 0.84}, {"element": "Se", "count": 1, "mean_charge": -0.17, "in_the_perfect_crystal": -0.84}]}, "−1": {"guest": -0.92, "nearest_neighbours": [{"element": "Zn", "count": 2, "mean_charge": 0.84, "in_the_perfect_crystal": 0.84}, {"element": "Se", "count": 1, "mean_charge": -0.37, "in_the_perfect_crystal": -0.84}]}}}, "second_code": {"method": "Our DFT code repeated the stable states in r²SCAN as single points on VASP's structures and spins, with its own PAW files and its own energies of the elements. It then searched each for a lower electronic state, with the spin free and the atoms held. The structures, the band edges, any change in a larger supercell and any hydrogen-like estimate are taken from the first calculation, so those aren't checked.", "levels_above_valence_band": {"(+2/+1)": {"VASP_eV": 0.43, "dft_eV": 0.46, "difference_as_percent_of_the_gap": 1.0}, "(+1/0)": {"VASP_eV": 1.01, "dft_eV": 1.03, "difference_as_percent_of_the_gap": 0.6}, "(0/−1)": {"VASP_eV": 1.99, "dft_eV": 1.98, "difference_as_percent_of_the_gap": -0.4}}, "formation_energy_from_the_elements_in_mid_gap": {"VASP_eV": 5.34, "dft_eV": 5.39, "difference_as_percent": 1.0}, "search_by_charge": {"+2": "It found no state more than 0.05 eV lower.", "+1": "It found no state more than 0.05 eV lower.", "0": "It found no state more than 0.05 eV lower.", "−1": "It found no state more than 0.05 eV lower."}}, "g0w0": {"method": "Our DFT code ran G₀W₀ from r²SCAN, without spin–orbit coupling, on the host's own cell, with a k-mesh of 2×2×2, and on the defect's closed shells, with the supercell's 64 sites and one k-point. A closed shell's quasiparticle gives the level with the atoms held, and our own code corrects that for the cell's size, taking its charge as a point. VASP's energy of the relaxation that follows is added where an electron leaves, and subtracted where one arrives. A level that takes several electrons at once is the mean of its steps. These levels weren't converged in the cell's size or checked against measurements, and a d or f level can depend strongly on the functional from which G₀W₀ starts.", "host's_gap_eV": 2.88, "levels": {"(+2/+1)": {"r²SCAN's_level_as_percent_of_HSE06's_gap": 17, "G₀W₀'s_level_above_its_valence_band_eV": 0.77, "as_percent_of_its_gap": 27, "steps": [{"from_charge": 2, "to_charge": 1, "G₀W₀'s_level_with_the_atoms_held_eV": 1.14, "r²SCAN's_relaxation_energy_eV": 0.38, "change_in_a_larger_supercell_eV": 0.01}]}}}}, "HSE06": {"method": {"name": "HSE06 supercell at one k-point, with the atoms relaxed from where r²SCAN left them after a search in PBEsol, and corrected for its size, with r²SCAN's changes of energy in a larger supercell of 128 atoms", "program": "Our DFT code, after the semilocal runs in VASP 6.6.1, with our own scripts for the search, the relaxations and the size correction", "known_error": "As it's run here, against 9 measured levels of interstitials (all in Si or Ge), this method was 0.13 eV off on average, or 12% of the gap (28% at worst), where guessing mid-gap is 26% off. Any that it didn't find in the gap (2) count as at its edge. That missed our pass mark, since it lacked over a fifth of the levels. It gave no value for 1 more. The tests of the method as it's run here weren't blind: the calculation, and our rules for which values count, were refined after results on those cases had been seen, though nothing was fitted to them."}, "values": {"host_band_gap_eV": 2.5, "stable_charges": [3, 2, 1, 0, -1, -2], "transition_levels": [{"charges": "+3/+2", "above_valence_band_eV": 0.17, "below_conduction_band_eV": 2.32}, {"charges": "+2/+1", "above_valence_band_eV": 0.58, "below_conduction_band_eV": 1.91}, {"charges": "+1/0", "above_valence_band_eV": 1.05, "below_conduction_band_eV": 1.44}, {"charges": "0/-1", "above_valence_band_eV": 2.0, "below_conduction_band_eV": 0.5}, {"charges": "-1/-2", "above_valence_band_eV": 2.49, "below_conduction_band_eV": 0.0}], "capture_of_a_carrier": {"charge_before": 1, "captures": "electron", "zero_phonon_line_eV": 1.44, "relaxation_energy_eV": 0.5, "mean_phonon_energy_meV": 48, "huang_rhys_factor": 10.4, "classical_barrier_to_nonradiative_capture_eV": 0.45, "emission_peak_if_radiative_eV": 0.95, "emission_width_at_300_K_eV": 0.42}}}, "DD-RSH-CAM": {"method": {"name": "DD-RSH-CAM supercell at one k-point, with the atoms relaxed from where r²SCAN left them after a search in PBEsol, and corrected for its size, with r²SCAN's changes of energy in a larger supercell of 128 atoms", "program": "Our DFT code, after the semilocal runs in VASP 6.6.1, with our own scripts for the search, the relaxations and the size correction", "known_error": "As it's run here, against 9 measured levels of interstitials (all in Si or Ge), this method was 0.23 eV off on average, or 20% of the gap (54% at worst), and mostly too high, where guessing mid-gap is 26% off. Any that it didn't find in the gap (2) count as at its edge. That missed our pass mark, since it lacked over a fifth of the levels. It gave no value for 1 more. The tests of the method as it's run here weren't blind: the calculation, and our rules for which values count, were refined after results on those cases had been seen, though nothing was fitted to them."}, "values": {"host_band_gap_eV": 3.2, "stable_charges": [3, 2, 1, 0, -1, -2], "transition_levels": [{"charges": "+3/+2", "above_valence_band_eV": 0.52, "below_conduction_band_eV": 2.68}, {"charges": "+2/+1", "above_valence_band_eV": 0.88, "below_conduction_band_eV": 2.32}, {"charges": "+1/0", "above_valence_band_eV": 1.34, "below_conduction_band_eV": 1.86}, {"charges": "0/-1", "above_valence_band_eV": 2.46, "below_conduction_band_eV": 0.74}, {"charges": "-1/-2", "above_valence_band_eV": 2.87, "below_conduction_band_eV": 0.33}], "capture_of_a_carrier": {"charge_before": 1, "captures": "electron", "zero_phonon_line_eV": 1.86, "relaxation_energy_eV": 0.54, "mean_phonon_energy_meV": 50, "huang_rhys_factor": 10.8, "classical_barrier_to_nonradiative_capture_eV": 0.8, "emission_peak_if_radiative_eV": 1.32, "emission_width_at_300_K_eV": 0.45}}}}, "agreement": "The functionals r²SCAN, HSE06 and DD-RSH-CAM agree that this defect can turn positive (a donor level) or negative (an acceptor level), but not on its charges: in r²SCAN it is stable at a charge of +2, +1, 0 and −1; in HSE06 and DD-RSH-CAM at +3, +2, +1, 0, −1 and −2. A level counts here however deep it is, and needn't dope the crystal. Of the levels that can be compared, (+2/+1) differs most: r²SCAN, HSE06 and DD-RSH-CAM put it 17%, 23% and 28% of the way up their gaps, and differ by 11% of the gap. These results aren't independent: the hybrids start from r²SCAN's structures and spins, or from each other's, and try no other charge, and r²SCAN takes HSE06's band edges.", "formation_energy_from_the_elements_in_mid_gap": {"about": "The guest comes from its element at 0 K, and any atom that it replaces returns to its own, so no compound limits their chemical potentials. The Fermi level is in the middle of HSE06's gap, and each method has its own lowest charge there. The elements have r²SCAN's structures and magnetic orders in each method, but for weak moments and moves worth under 0.05 eV, and any change that r²SCAN found in a larger supercell is added in each. Unless it's noted otherwise, the r²SCAN and rev-vdW-DF2 values are VASP's, shifted by our DFT code's difference from it on single points in r²SCAN. The HSE06 value comes from the same code and supercells as its levels, with no dispersion forces. The rev-vdW-DF2 value comes from single points in VASP on r²SCAN's structures and spins, at each charge within 0.5 eV of the lowest in r²SCAN. HSE06's and rev-vdW-DF2's formation energies haven't been checked against measurements. The charge in mid-gap is 0 in r²SCAN, 0 in HSE06, +1 in rev-vdW-DF2.", "r²SCAN": {"program": "VASP, shifted towards our DFT code", "charge": 0, "energy_eV": 5.39}, "HSE06": {"program": "our DFT code", "charge": 0, "energy_eV": 5.73, "by_charge_with_fermi_level_at_valence_band_top_eV": {"+3": 3.92, "+2": 4.1, "+1": 4.68, "0": 5.73, "−1": 7.72, "−2": 10.22}}, "rev-vdW-DF2": {"program": "VASP, shifted towards our DFT code", "charge": 1, "energy_eV": 5.46}, "agreement": {"on_the_sign": "they agree", "spread_eV": 0.34, "spread_as_percent_of_the_mean_size": 6}}, "explaining_quantities": {"about": "These are for the first supercell, and the charges that came out stable, except those whose energy is only an estimate. Each functional relaxes from the last one's structure, and stops once it's predicted to gain under 8 meV more (16 in r²SCAN, after its first step), so distances may be a few hundredths of an Å off its own minimum, or still the last one's. One k-point can split bonds that should be equal, by as much as 6% for a soft centre in a narrow gap, and so a splitting of that size doesn't show a real distortion. A guest's move off its site may be false too. Orbitals are Kohn–Sham ones at the supercell's one k-point, which misses the band edges, and count from that functional's own valence-band top with no correction for the cell's charge, so they aren't transition levels. The nearest atoms needn't all be bonded.", "host_band_edges_on_r²SCAN's_structure_with_the_mean_potentials_aligned": {"r²SCAN": {"valence_band_top_eV": 0.0, "conduction_band_bottom_eV": 1.95}, "HSE06": {"valence_band_top_eV": -0.34, "conduction_band_bottom_eV": 2.15}}, "host_static_permittivity_in_r²SCAN_principal_values": [9.2, 9.2, 9.2], "r²SCAN": {"moments_and_shares": "within VASP's atomic spheres", "by_charge": {"+2": {"nearest_atoms_Å": {"Se": [1.87, 1.87, 3.46], "Zn": [1.92]}, "largest_move_of_a_host_atom_Å": 0.95, "the_cell's_moment_μB": 0, "highest_filled_orbital": {"eV": -0.2, "percent_on_the_guest": 7}, "lowest_empty_orbital": {"eV": 0.84, "percent_on_the_guest": 42}}, "+1": {"nearest_atoms_Å": {"Se": [1.76, 3.54], "Zn": [2.03, 2.04]}, "largest_move_of_a_host_atom_Å": 0.92, "the_cell's_moment_μB": 1, "moment_on_the_guest_μB": 0.16, "highest_filled_orbital": {"eV": 0.21, "percent_on_the_guest": 20}, "lowest_empty_orbital": {"eV": 1.1, "percent_on_the_guest": 19}}, "0": {"nearest_atoms_Å": {"Se": [1.83, 3.49], "Zn": [1.99, 2.0]}, "largest_move_of_a_host_atom_Å": 0.83, "the_cell's_moment_μB": 2, "moment_on_the_guest_μB": 0.6, "highest_filled_orbital": {"eV": 0.79, "percent_on_the_guest": 44}, "lowest_empty_orbital": {"eV": 1.55, "percent_on_the_guest": 19}}, "-1": {"nearest_atoms_Å": {"Se": [1.89], "Zn": [1.92, 1.94, 3.38]}, "largest_move_of_a_host_atom_Å": 1.02, "the_cell's_moment_μB": 1, "moment_on_the_guest_μB": 0.41, "highest_filled_orbital": {"eV": 1.34, "percent_on_the_guest": 47}, "lowest_empty_orbital": {"eV": 2.87, "percent_on_the_guest": 2}}}}, "HSE06": {"moments_and_shares": "Hirshfeld's and Voronoi's, in our DFT code", "by_charge": {"+3": {"nearest_atoms_Å": {"Se": [1.89, 1.89, 1.89], "Zn": [2.86]}, "largest_move_of_a_host_atom_Å": 0.58, "the_cell's_moment_μB": 1, "moment_on_the_guest_μB": 0.53, "highest_filled_orbital": {"eV": 0.47, "percent_on_the_guest": 31}, "lowest_empty_orbital": {"eV": 2.51, "percent_on_the_guest": 42}}, "+2": {"nearest_atoms_Å": {"Se": [1.85, 1.85, 3.48], "Zn": [1.94]}, "largest_move_of_a_host_atom_Å": 0.96, "the_cell's_moment_μB": 0, "highest_filled_orbital": {"eV": -0.22, "percent_on_the_guest": 6}, "lowest_empty_orbital": {"eV": 1.44, "percent_on_the_guest": 45}}, "+1": {"nearest_atoms_Å": {"Se": [1.74, 3.55], "Zn": [2.05, 2.07]}, "largest_move_of_a_host_atom_Å": 0.92, "the_cell's_moment_μB": 1, "moment_on_the_guest_μB": 0.23, "highest_filled_orbital": {"eV": 0.16, "percent_on_the_guest": 21}, "lowest_empty_orbital": {"eV": 1.76, "percent_on_the_guest": 21}}, "0": {"nearest_atoms_Å": {"Se": [1.81, 3.5], "Zn": [1.99, 2.01]}, "largest_move_of_a_host_atom_Å": 0.83, "the_cell's_moment_μB": 2, "moment_on_the_guest_μB": 0.89, "highest_filled_orbital": {"eV": 0.77, "percent_on_the_guest": 47}, "lowest_empty_orbital": {"eV": 2.21, "percent_on_the_guest": 22}}, "-1": {"nearest_atoms_Å": {"Se": [1.89], "Zn": [1.93, 1.94, 3.36]}, "largest_move_of_a_host_atom_Å": 1.04, "the_cell's_moment_μB": 1, "moment_on_the_guest_μB": 0.64, "highest_filled_orbital": {"eV": 1.39, "percent_on_the_guest": 51}, "lowest_empty_orbital": {"eV": 3.43, "percent_on_the_guest": 2}}, "-2": {"nearest_atoms_Å": {"Zn": [1.95, 1.97, 1.97], "Se": [1.95]}, "largest_move_of_a_host_atom_Å": 1.59, "the_cell's_moment_μB": 0, "highest_filled_orbital": {"eV": 1.39, "percent_on_the_guest": 19}, "lowest_empty_orbital": {"eV": 3.43, "percent_on_the_guest": 1}}}}, "DD-RSH-CAM": {"moments_and_shares": "Hirshfeld's and Voronoi's, in our DFT code", "by_charge": {"+3": {"nearest_atoms_Å": {"Se": [1.89, 1.89, 1.89], "Zn": [2.85]}, "largest_move_of_a_host_atom_Å": 0.55, "the_cell's_moment_μB": 1, "moment_on_the_guest_μB": 0.56, "highest_filled_orbital": {"eV": 0.44, "percent_on_the_guest": 29}, "lowest_empty_orbital": {"eV": 2.99, "percent_on_the_guest": 11}}, "+2": {"nearest_atoms_Å": {"Se": [1.85, 1.85, 3.47], "Zn": [1.96]}, "largest_move_of_a_host_atom_Å": 1.0, "the_cell's_moment_μB": 0, "highest_filled_orbital": {"eV": -0.22, "percent_on_the_guest": 7}, "lowest_empty_orbital": {"eV": 1.99, "percent_on_the_guest": 46}}, "+1": {"nearest_atoms_Å": {"Se": [1.73, 3.55], "Zn": [2.07, 2.09]}, "largest_move_of_a_host_atom_Å": 0.91, "the_cell's_moment_μB": 1, "moment_on_the_guest_μB": 0.25, "highest_filled_orbital": {"eV": 0.21, "percent_on_the_guest": 21}, "lowest_empty_orbital": {"eV": 2.4, "percent_on_the_guest": 22}}, "0": {"nearest_atoms_Å": {"Se": [1.8, 3.5], "Zn": [2.01, 2.03]}, "largest_move_of_a_host_atom_Å": 0.82, "the_cell's_moment_μB": 2, "moment_on_the_guest_μB": 0.94, "highest_filled_orbital": {"eV": 0.78, "percent_on_the_guest": 45}, "lowest_empty_orbital": {"eV": 2.92, "percent_on_the_guest": 24}}, "-1": {"nearest_atoms_Å": {"Se": [1.88], "Zn": [1.94, 1.95, 3.36]}, "largest_move_of_a_host_atom_Å": 1.03, "the_cell's_moment_μB": 1, "moment_on_the_guest_μB": 0.66, "highest_filled_orbital": {"eV": 1.55, "percent_on_the_guest": 25}, "lowest_empty_orbital": {"eV": 4.12, "percent_on_the_guest": 2}}, "-2": {"nearest_atoms_Å": {"Se": [1.94], "Zn": [1.96, 1.97, 1.98]}, "largest_move_of_a_host_atom_Å": 1.6, "the_cell's_moment_μB": 0, "highest_filled_orbital": {"eV": 1.57, "percent_on_the_guest": 21}, "lowest_empty_orbital": {"eV": 4.12, "percent_on_the_guest": 1}}}}}, "structure": {"host": {"relaxed_in": "r²SCAN", "relaxed_by": "our DFT code", "cell": {"a": 11.404}, "sites": [["Mg", "4a", 0, 0, 0], ["Zn", "4b", 0.5, 0.5, 0.5], ["Zn", "24g", 0.0001, 0.25, 0.25], ["Se", "16e", 0.128, 0.128, 0.128], ["Se", "16e", 0.6251, 0.6251, 0.6251]], "starting_structure": "an ordered model of a disordered alloy, made by putting other elements into a structure from the Materials Project or the Crystallography Open Database and relaxing it with the learned potential PET-OMat"}, "defect_in_r²SCAN": {"supercell_vectors_Å": [[0.0, 11.404, 0.0], [-11.404, 0.0, 0.0], [0.0, 0.0, 11.404]], "the_16_nearest_atoms_from_the_guest_by_charge_Å": {"+2": [["Se", -0.82, -1.21, 1.17], ["Se", -0.85, 1.16, -1.2], ["Zn", 1.92, 0.0, 0.03], ["Se", 2.68, -1.57, -1.54], ["Se", 2.7, 1.55, 1.58], ["Zn", -2.12, 2.97, 0.23], ["Zn", -2.12, -0.24, -2.98], ["Zn", -2.11, -3.01, -0.2], ["Zn", -2.12, 0.18, 3.02], ["Mg", 0.9, 2.71, -2.73], ["Mg", 0.92, -2.75, 2.74], ["Se", -3.46, 1.4, 1.45], ["Se", -3.47, -1.48, -1.44], ["Zn", 0.98, -2.87, -2.83], ["Zn", 1.0, 2.83, 2.87], ["Se", -0.44, 4.23, 1.43]], "+1": [["Se", 0.12, 0.14, 1.75], ["Zn", -1.32, -1.34, -0.76], ["Zn", 1.33, 1.33, -0.79], ["Se", -2.88, 0.03, -2.05], ["Se", 0.01, -2.92, -2.02], ["Se", -0.05, 2.89, -2.06], ["Se", 2.93, -0.01, -2.03], ["Zn", 1.76, -1.79, 2.64], ["Zn", -1.8, 1.79, 2.64], ["Se", -2.71, -2.79, 0.75], ["Se", 2.8, 2.72, 0.74], ["Zn", -1.48, 1.46, -3.46], ["Mg", 1.46, -1.46, -3.48], ["Se", 2.88, -2.88, 0.83], ["Se", -2.88, 2.89, 0.83], ["Zn", -1.41, 4.3, -0.58]], "0": [["Se", 0.1, 0.05, 1.82], ["Zn", -1.31, -1.34, -0.66], ["Zn", 1.36, 1.32, -0.65], ["Se", -2.93, -0.01, -1.91], ["Se", 0.07, -2.93, -1.93], ["Se", 0.04, 2.95, -1.9], ["Se", 2.95, -0.05, -1.92], ["Zn", -1.59, 1.6, 2.7], ["Zn", 1.67, -1.64, 2.7], ["Mg", -1.42, 1.45, -3.31], ["Zn", 1.5, -1.49, -3.31], ["Se", -2.75, -2.73, 0.89], ["Se", 2.76, 2.78, 0.9], ["Se", -2.81, 2.83, 1.0], ["Se", 2.89, -2.87, 1.01], ["Zn", -4.26, 1.39, -0.43]], "-1": [["Se", 1.8, -0.45, -0.37], ["Zn", -0.52, 1.32, 1.3], ["Zn", -0.92, -1.21, -1.2], ["Zn", 2.64, 1.47, -1.51], ["Zn", 2.65, -1.54, 1.56], ["Se", -1.99, 2.86, -0.03], ["Se", -1.97, -0.04, 2.88], ["Se", -2.11, -0.02, -2.94], ["Se", -2.1, -2.95, -0.01], ["Zn", -3.37, -1.47, 1.46], ["Zn", -3.4, 1.43, -1.46], ["Se", 0.81, -2.8, -2.78], ["Se", 0.91, 2.78, 2.79], ["Se", 1.01, 2.81, -2.78], ["Se", 1.01, -2.81, 2.85], ["Zn", -0.5, 4.23, -1.41]]}}}, "notes": {"on all the methods": ["Charges from +4 to −2 were calculated, in a supercell of 64 atoms whose images lie 11.4 Å apart. There, at one mean-value k-point, away from Γ, VASP relaxed 280 defect structures with PBEsol, and then, with r²SCAN, the best at each charge that the defect held. A relaxation stops, often at its first step in the second functional, once it is predicted to gain under 4 meV more in the first or 8 meV in the second (16 after its first step), and that gain is counted. One that runs out of steps may have up to 50 meV left. The size correction (after Kumagai and Oba) uses a static permittivity of 9.2. Of the structures in PBEsol, 168 began from random places, at charges of +4, +3, +2, +1, 0, −1 and −2, and 32 of these came to no usable end. An earlier best structure at each such charge was also relaxed further in PBEsol, towards a tolerance of 0.2 meV. Where PBEsol left other forms near the best there, the lowest few were relaxed in r²SCAN too. Last, eleven in PBEsol began from the best structure of a nearby charge. That stage, with its finds carried to nearby charges, lowered the first supercell's own state by 0.06 eV at +2, 0.24 eV at +1 and 0.17 eV at −2. Since the first supercell's size can decide between close structures, six more of them, at charges of +1, 0 and −1, were relaxed in r²SCAN in a larger one too. For the charge −1 such a structure lies 0.10 eV (4% of HSE06's gap) below the earlier choice there, and about level with it in the first supercell. It takes that one's place in both cells. A structure that was replaced didn't go on to the hybrids, in which it could be the lower.", "Only its likeliest places and some random ones were calculated, so a lower one may have been missed.", "A guest that takes a host atom's site, and leaves that atom between the others, can count as this defect too, but the search often misses such forms. The values aren't compared with those of the two as separate defects, which may cost less.", "Only the nearest neighbours are listed, so longer bonds may be left out.", "Every value leaves out spin–orbit coupling, which in r²SCAN narrows the host's gap by 0.12 eV (6%).", "The host was relaxed with its symmetry kept. On a coarser k-mesh that both codes took, VASP's gap with the supercell's PAW files differs from our DFT code's in HSE06 by −0.019 eV (−0.7%), and in DD-RSH-CAM by −0.023 eV (−0.7%).", "DD-RSH-CAM's share of exact exchange comes from the electronic permittivity in r²SCAN, and wasn't made self-consistent. Fitted to the screening in the random-phase approximation on r²SCAN's bands, its inverse range is 1.22 Å⁻¹.", "The search can still miss a lower structure. In 91 settled defects of a random sample, twelve further random starting structures at each charge that they held lowered the least energy at some Fermi level by over 0.1 eV in 11, in r²SCAN's first supercell. The median of those falls was 0.4 eV (17% of the gap), and the largest 1.9 eV. Counting unstable charges too, 27 of 424 states fell by over 0.1 eV. This record's search had one more round than was tested there, and how often that still misses a structure wasn't measured.", "At a charge of +2, +1 and −2, the search's last stage replaced its earlier state, for a gain of under 0.5 eV. That earlier state could still be the lower in a larger supercell or a hybrid.", "To scale any error here, 0.1 eV is 4% of this crystal's gap in HSE06. The tests and other runs of ours that the methods' notes cite mostly used earlier builds of the programs."], "on r²SCAN": ["Aligned by the mean electrostatic potential, HSE06's valence-band top lies 0.34 eV below r²SCAN's, and its conduction-band bottom 0.20 eV above r²SCAN's, whose gap is 1.95 eV with the supercell's settings. Unless it is said below, a deep level stays put while those edges move, so its depth changes by that edge's shift.", "With r²SCAN, VASP also relaxed the states that are stable or nearly so in a larger supercell, of 128 atoms whose images lie 16.1 Å apart, and corrected them likewise. That changed their energies by +0.03 eV at +4, +0.02 eV at +3, +0.03 eV at +2, +0.04 eV at +1, +0.03 eV at 0, +0.06 eV at −1 and +0.20 eV at −2. The results include those changes, while the structures and the relaxation that follows a capture are the first cell's. Any other charge takes the change of the nearest one that was repeated, or of that one's earlier structure where the larger cell chose another. Counting from the valence-band top, and with the structures that the larger cell chose, the first cell alone gave (+2/+1) at 0.42 eV; (+1/0) at 1.02 eV; (0/−1) at 1.96 eV; (−1/−2) at 2.44 eV.", "At a charge of +2, it has 2 Se at 1.87 Å and 1 Zn at 1.92 Å, and one Zn atom has moved 0.9 Å away from it. At a charge of +1, with one unpaired electron and 65% of the atoms' spin on one Se and one C, it has 1 Se at 1.76 Å and 2 Zn at 2.03 Å, and one Se atom has moved 0.9 Å away from it. At a charge of 0, with two unpaired electrons and 69% of the atoms' spin on one C and one Se, it has 1 Se at 1.83 Å and 2 Zn at 2.00 Å, and one Se atom has moved 0.8 Å away from it. At a charge of −1, with one unpaired electron and 75% of the atoms' spin on one C, it has 1 Se at 1.89 Å and 2 Zn at 1.93 Å, and one Se atom has moved 1.0 Å away from it.", "At a charge of −2 it or the atoms near it can rearrange, but the best such structure that was found misses being stable by 0.07 eV where it comes nearest: it has 3 Zn at 1.96 Å and 1 Se at 1.97 Å, and one Se atom has moved 1.6 Å away from it.", "At a charge of +1 the defect can capture an electron from the conduction-band bottom, which frees 1.48 eV. The atoms then move, by 3.4 amu^½ Å in mass-weighted distance, and give 0.41 eV to phonons, so the emission peaks at 1.07 eV. Of that relaxation, 0.09 eV is the correction for the cell's size, mostly for the ions' polarisation beyond it. The motion and its forces are only those within the cell. By the forces that set off that motion, the phonons' mean energy is 44 meV, and so the Huang–Rhys factor is 9.3. That makes the band 0.32 eV wide at half its height in the cold, and 0.38 eV at 300 K. The two states' parabolas cross 0.71 eV up, which is the classical barrier to capture without light. Any error in HSE06's gap passes into these energies. Stiff modes rule the phonons' mean energy, so the Huang–Rhys factor is a lower bound. In our tests of an earlier version of this method in GaN, emission peaks were 0.15 to 0.9 eV too low, or 4 to 26% of its gap.", "The size correction reaches 2.7 eV in the first supercell, so the energy at a charge of +4 is less sure. HSE06 often makes so wide a gap too narrow, by a few tenths of an eV or, in the widest, by over 2 eV, so levels may lie further from one edge or both than is given, and one just inside the true gap may be missed. The edges' error also passes into the formation energies of charged states, and of those with a shallow or localised carrier.", "The chemical potentials rest on energies at 0 K in r²SCAN, by our DFT code, of the elements, the host and any competing phases, each relaxed within its symmetry and searched for lower magnetic states in small cells. Those phases were picked from lists of known and predicted crystals by earlier calculations and learned potentials' estimates, so one may have been missed. Unmeasured cells that seem to be only the host with a little of the guest weren't counted."], "on HSE06": ["Our DFT code then relaxed the perfect cell and nine of the defect's structures in HSE06, on the same lattice. The perfect cell's atoms hardly moved. The valence-band top and the gap of 2.50 eV are HSE06's by our DFT code for the crystal's own cell, whose atoms were relaxed likewise, but on a k-mesh and with its symmetry kept. That hardly changed the gap.", "At each structure's end our DFT code searched for a lower electronic state, with the net spin free. The atoms were held in that search, so it can miss a state that is lower only once they have moved. For the states that count it found none more than 0.03 eV lower.", "With r²SCAN, VASP also relaxed the states that are stable or nearly so in a larger supercell, of 128 atoms whose images lie 16.1 Å apart, and corrected them likewise. That changed their energies by +0.03 eV at +4, +0.02 eV at +3, +0.03 eV at +2, +0.04 eV at +1, +0.03 eV at 0, +0.06 eV at −1 and +0.20 eV at −2. HSE06 wasn't run in that cell, and its energies at those charges are given the same changes. Any other charge takes the change of the nearest one that was repeated, or of that one's earlier structure where the larger cell chose another.", "As the Fermi level rises through the gap, the defect's charge goes from +3 to +2, then +1, then 0, then −1, then −2. (+3/+2) lies 0.17 eV above the valence-band top and 2.32 eV below the conduction-band bottom. (+2/+1) lies 0.58 eV above the valence-band top and 1.91 eV below the conduction-band bottom. (+1/0) lies 1.05 eV above the valence-band top and 1.44 eV below the conduction-band bottom. (0/−1) lies 2.00 eV above the valence-band top and 0.50 eV below the conduction-band bottom. (−1/−2) lies 2.49 eV above the valence-band top and 0.00 eV below the conduction-band bottom.", "Counting from the valence-band top, the study from r²SCAN's energies, in the same gap, has (+2/+1) at 0.43 eV; (+1/0) at 1.01 eV; (0/−1) at 1.99 eV.", "At a charge of +2, it has 2 Se at 1.85 Å and 1 Zn at 1.94 Å, and one Zn atom has moved 1.0 Å away from it. At a charge of +3, with one unpaired electron and 53% of the atoms' spin on one C, it has 3 Se at 1.89 Å. At a charge of +1, with one unpaired electron and 68% of the atoms' spin on one Se and one C, it has 1 Se at 1.74 Å and 2 Zn at 2.06 Å, and one Se atom has moved 0.9 Å away from it. At a charge of 0, with two unpaired electrons and 69% of the atoms' spin on one C and one Se, it has 1 Se at 1.81 Å and 2 Zn at 2.00 Å, and one Se atom has moved 0.8 Å away from it. At a charge of −1, with one unpaired electron and 63% of the atoms' spin on one C, it has 1 Se at 1.89 Å and 2 Zn at 1.93 Å, and one Se atom has moved 1.0 Å away from it.", "The defect's own relaxation in HSE06 gained 0.03 eV at +4, 0.02 eV at +3, 0.02 eV at +2, 0.03 eV at +1, 0.01 eV at 0, 0.01 eV at −1 and 0.02 eV at −2.", "At a charge of +1 the defect can capture an electron from the conduction-band bottom, which frees 1.44 eV. The atoms then move, by 3.7 amu^½ Å in mass-weighted distance, and give 0.50 eV to phonons, so the emission peaks at 0.95 eV. Of that relaxation, 0.09 eV is the correction for the cell's size, mostly for the ions' polarisation beyond it. The motion and its forces are only those within the cell. By the forces that set off that motion, the phonons' mean energy is 48 meV, and so the Huang–Rhys factor is 10. That makes the band 0.36 eV wide at half its height in the cold, and 0.42 eV at 300 K. The two states' parabolas cross 0.45 eV up, which is the classical barrier to capture without light. Any error in HSE06's gap passes into these energies. Stiff modes rule the phonons' mean energy, so the Huang–Rhys factor is a lower bound. This hybrid's light, as it's calculated here, wasn't checked against measurement.", "That near the valence-band top, and at so high a charge, (+3/+2) may not lie in the gap at all, given the error of the correction for the cell's size. That near the conduction-band bottom, and at so high a charge, (−1/−2) may not lie in the gap at all, given the error of the correction for the cell's size.", "HSE06 often makes so wide a gap too narrow, by a few tenths of an eV or, in the widest, by over 2 eV, so levels may lie further from one edge or both than is given, and one just inside the true gap may be missed.", "The search can miss holes that are trapped on separate anions, and the hybrid was given a further start for them only where its notes say so, on one choice of atoms. So a state with several holes may lie lower than any here, by some tenths of an eV or more, which would move or add levels on the valence band's side."], "on DD-RSH-CAM": ["Our DFT code then relaxed the perfect cell and nine of the defect's structures in DD-RSH-CAM, on the same lattice. The perfect cell's atoms moved by up to 0.01 Å, which gained 0.01 eV, and the defect's structures were given the same moves beforehand. The valence-band top and the gap of 3.20 eV are DD-RSH-CAM's by our DFT code for the crystal's own cell, whose atoms were relaxed likewise, but on a k-mesh and with its symmetry kept. That hardly changed the gap. DD-RSH-CAM's share of exact exchange falls from 100% at short range to 16% at long range, which is the inverse of the crystal's electronic permittivity, and is half way between at 0.4 Å.", "At each structure's end our DFT code searched for a lower electronic state, with the net spin free. The atoms were held in that search, so it can miss a state that is lower only once they have moved. For the states that count it found none more than 0.03 eV lower.", "With r²SCAN, VASP also relaxed the states that are stable or nearly so in a larger supercell, of 128 atoms whose images lie 16.1 Å apart, and corrected them likewise. That changed their energies by +0.03 eV at +4, +0.02 eV at +3, +0.03 eV at +2, +0.04 eV at +1, +0.03 eV at 0, +0.06 eV at −1 and +0.20 eV at −2. DD-RSH-CAM wasn't run in that cell, and its energies at those charges are given the same changes. Any other charge takes the change of the nearest one that was repeated, or of that one's earlier structure where the larger cell chose another.", "As the Fermi level rises through the gap, the defect's charge goes from +3 to +2, then +1, then 0, then −1, then −2. (+3/+2) lies 0.52 eV above the valence-band top and 2.68 eV below the conduction-band bottom. (+2/+1) lies 0.88 eV above the valence-band top and 2.32 eV below the conduction-band bottom. (+1/0) lies 1.34 eV above the valence-band top and 1.86 eV below the conduction-band bottom. (0/−1) lies 2.46 eV above the valence-band top and 0.74 eV below the conduction-band bottom. (−1/−2) lies 2.87 eV above the valence-band top and 0.33 eV below the conduction-band bottom.", "Counting from the valence-band top, the study from r²SCAN's energies, in HSE06's gap of 2.5 eV, has (+2/+1) at 0.43 eV; (+1/0) at 1.01 eV; (0/−1) at 1.99 eV. That puts (+2/+1) 2.06 eV, (+1/0) 1.48 eV and (0/−1) 0.51 eV below HSE06's conduction-band bottom.", "At a charge of +2, it has 2 Se at 1.85 Å and 1 Zn at 1.96 Å, and one Zn atom has moved 1.0 Å away from it. At a charge of +3, with one unpaired electron and 56% of the atoms' spin on one C, it has 3 Se at 1.89 Å. At a charge of +1, with one unpaired electron and 70% of the atoms' spin on one Se and one C, it has 1 Se at 1.73 Å and 2 Zn at 2.08 Å, and one Se atom has moved 0.9 Å away from it. At a charge of 0, with two unpaired electrons and 71% of the atoms' spin on one C and one Se, it has 1 Se at 1.80 Å and 2 Zn at 2.02 Å, and one Se atom has moved 0.8 Å away from it. At a charge of −1, with one unpaired electron and 66% of the atoms' spin on one C, it has 1 Se at 1.88 Å and 2 Zn at 1.95 Å, and one Se atom has moved 1.0 Å away from it.", "The defect's own relaxation in DD-RSH-CAM gained 0.04 eV at +4, 0.03 eV at +3, 0.05 eV at +2, 0.06 eV at +1, 0.03 eV at 0, 0.03 eV at −1 and 0.04 eV at −2.", "At a charge of +1 the defect can capture an electron from the conduction-band bottom, which frees 1.86 eV. The atoms then move, by 3.7 amu^½ Å in mass-weighted distance, and give 0.54 eV to phonons, so the emission peaks at 1.32 eV. Of that relaxation, 0.10 eV is the correction for the cell's size, mostly for the ions' polarisation beyond it. The motion and its forces are only those within the cell. By the forces that set off that motion, the phonons' mean energy is 50 meV, and so the Huang–Rhys factor is 11. That makes the band 0.39 eV wide at half its height in the cold, and 0.45 eV at 300 K. The two states' parabolas cross 0.80 eV up, which is the classical barrier to capture without light. Any error in DD-RSH-CAM's gap passes into these energies. Stiff modes rule the phonons' mean energy, so the Huang–Rhys factor is a lower bound. This hybrid's light, as it's calculated here, wasn't checked against measurement.", "The search can miss holes that are trapped on separate anions, and the hybrid was given a further start for them only where its notes say so, on one choice of atoms. So a state with several holes may lie lower than any here, by some tenths of an eV or more, which would move or add levels on the valence band's side."]}, "run_times": ["HSE06 single point, with a search for lower states, in our DFT code, 2 runs (64 to 65 atoms): 351 to 1,069 s each on 8 vCPUs (AMD EPYC, Intel Xeon).", "HSE06 relaxation, with a search for lower states, in our DFT code, 11 runs (64 to 65 atoms): 136 to 6,002 s each on 8 vCPUs (AMD EPYC, Intel Xeon).", "HSE06 band edges of the host in our DFT code, 2 runs (16 atoms): 51 to 56 s each on 16 vCPUs (AMD EPYC, Intel Xeon).", "HSE06 relaxation of the host's own cell in our DFT code (16 atoms): 105 s on 8 vCPUs (Intel Xeon).", "DD-RSH-CAM single point, with a search for lower states, in our DFT code, 2 runs (64 to 65 atoms): 766 to 1,074 s each on 8 vCPUs (Intel Xeon).", "DD-RSH-CAM relaxation, with a search for lower states, in our DFT code, 11 runs (64 to 65 atoms): 372 to 5,560 s each on 8 vCPUs (AMD EPYC, Intel Xeon).", "DD-RSH-CAM band edges of the host in our DFT code, 2 runs (16 atoms): 73 to 107 s each on 16 vCPUs (AMD EPYC).", "DD-RSH-CAM relaxation of the host's own cell in our DFT code (16 atoms): 224 s on 8 vCPUs (Intel Xeon).", "HSE06 single point of a reference in our DFT code (4 atoms): 16 s on 8 vCPUs (AMD EPYC).", "r²SCAN single point, with a search for lower states, in our DFT code, 5 runs (64 to 65 atoms): 77 to 460 s each on 8 vCPUs (AMD EPYC, Intel Xeon).", "r²SCAN single point of a reference in our DFT code (4 atoms): 5 s on 8 vCPUs (AMD EPYC).", "G₀W₀ of the host in our DFT code (16 atoms): 23 s on 16 vCPUs (AMD EPYC).", "G₀W₀ of a doped supercell in our DFT code (65 atoms): 118 s on 16 vCPUs (AMD EPYC)."]}